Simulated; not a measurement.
{"formula": "Cd2TeSe", "space_group": "P-4m2", "property": "spin–orbit splittings at the band edges", "method": {"name": "r²SCAN with spin–orbit coupling", "program": "dft", "known_error": "In our tests on 11 semiconductors with no atom heavier than tellurium, r²SCAN's split-off energies were typically 5% under the measured ones (in Carrier and Wei, arXiv:cond-mat/0403409), while its gaps are usually too narrow, and its spin splittings have had only one test against measurement (Sakano et al., arXiv:1205.3005)."}, "notes": ["The bands, and so the gap, were made self-consistent with spin–orbit coupling, with no atom moved.", "The remaining notes are on the crystal's structure and ground state.", "Without spin–orbit coupling, a narrow gap in r²SCAN+rVV10 of a compound of Sb, Te, Hg or Tl can be too wide as well as too narrow.", "With spin–orbit coupling a gap in r²SCAN+rVV10 is usually too narrow, so it needn't be nearer the real one than the gap without."], "values": {"r²SCAN_gap_without_the_coupling_eV": 0.96, "r²SCAN_gap_with_the_coupling_eV": 0.75, "valence_top_at": "Γ", "conduction_bottom_at": "Γ", "valence_split_off_energy_eV": 0.62, "valence_spin_splitting_meV": 0, "valence_spin_splitting_coefficient_α_eV_Å": "under 0.05", "conduction_spin_splitting_meV": 0, "conduction_spin_splitting_coefficient_α_eV_Å": "under 0.05"}, "structure": {"cell": {"a": 4.469, "c": 6.289}, "sites": [["Cd", "2g", 0, 0.5, 0.2681], ["Te", "1a", 0, 0, 0], ["Se", "1c", 0.5, 0.5, 0.5]], "relaxed_in": "r²SCAN+rVV10", "starting_structure": "a calculated one from the Materials Project"}, "ground_state": {"method": "r²SCAN+rVV10", "program": "dft", "energy_above_hull_meV_per_atom": 15, "magnetic_order": "none"}, "notes_on_the_results": {"notes": ["Without the coupling, the valence edge at Γ has three levels within 84 meV. With it, the second pair of levels there lies 82 meV lower than the first, and the third 670 meV lower. That fits one threefold level which the crystal field has split, with a split-off energy of 625 meV, though the levels' orbitals weren't examined.", "Without the coupling, the conduction edge isn't a threefold level that lies clear of the other bands, so it gets no split-off energy.", "Spins at the valence edge: the band's two branches lie within 1 meV of each other. Near Γ they have no splitting that is linear in k, or one with a coefficient under 0.05 eV Å.", "Spins at the conduction edge: the band's two branches lie within 1 meV of each other. Near Γ they have no splitting that is linear in k, or one with a coefficient under 0.05 eV Å."]}, "run_times": {"this_property": ["r²SCAN single point, 2 runs (4 atoms): 5 s (72 k-points) and 9 s (294 k-points) on 4 vCPUs (AMD EPYC).", "r²SCAN single point with band energies, 2 runs (4 atoms, 245 k-points): 7 s (bands at 3 k-points) and 13 s (bands at 100 k-points) on 4 vCPUs (AMD EPYC).", "r²SCAN+SOC single point with band energies (4 atoms, 108 k-points, with a search for the band edges): 28 s on 16 vCPUs (AMD EPYC).", "Together these used 9.7 vCPU-minutes."]}}